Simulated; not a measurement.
{"formula": "C6H19N7O4", "space_group": "P-1", "property": "relaxed structure and formation energy", "method": {"name": "r²SCAN+rVV10", "program": "dft", "known_error": "On molecular and organic crystals with hydrogen in our tests, none with a Hubbard U, it put 14 formation energies 0.1 eV per atom below their measured enthalpies, and made volumes 5% too small, on average. Its competing phases and elements may have used any of our builds. Put on one zero, their energies agreed within 0.13 meV per atom in nine of ten, but about one magnetic run in fifty ended in another state."}, "notes": ["The hull is built from a list of measured and predicted phases of these elements, in the same method. Most of those were relaxed by a learned potential and then loosely by DFT, which in a few left the potential's cell as it was.", "The formation energy leaves out zero-point energy, which matters with so much hydrogen, and in our tests those of compounds rich in N–H bonds lay 0.06 to 0.19 eV per atom below their measured enthalpies.", "The cohesive energy is relative to free atoms, and not to free molecules.", "An organic compound can lie far above the hull and still keep, since its bonds change only over high barriers.", "The groups are judged by their atoms' distances, and leave out bonds to metals.", "A label such as C1 counts that element's sites, in the structure's order.", "The formation energy is relative to graphite, H₂ molecules, O₂ molecules and N₂ molecules.", "Our list of phases has no other structure of this formula, so none was compared.", "In a crystal of molecules, the gap in r²SCAN+rVV10 was typically 35 to 45% narrower than by G₀W₀ in our tests."], "structure": {"cell": {"a": 7.098, "b": 10.025, "c": 10.897, "alpha": 64.06, "beta": 76.13, "gamma": 66.18}, "sites": [["C", "2i", 0.0366, 0.4594, 0.1968], ["C", "2i", 0.1573, 0.7759, 0.3438], ["C", "2i", 0.1889, 0.0189, 0.1475], ["C", "2i", 0.2826, 0.776, 0.1156], ["C", "2i", 0.3426, 0.2088, 0.6686], ["C", "2i", 0.4166, 0.6748, 0.7259], ["H", "2i", 0.0607, 0.4839, 0.6363], ["H", "2i", -0.0072, 0.8336, 0.3654], ["H", "2i", 0.0554, 0.0896, 0.0859], ["H", "2i", 0.1855, 0.3674, 0.3706], ["H", "2i", 0.1656, 0.3723, 0.0486], ["H", "2i", 0.1868, 0.6521, 0.3677], ["H", "2i", 0.163, 0.0536, 0.2333], ["H", "2i", 0.2147, 0.2529, 0.8389], ["H", "2i", 0.2456, 0.7841, 0.4079], ["H", "2i", 0.2481, 0.5669, 0.8916], ["H", "2i", 0.3125, 0.2849, 0.1924], ["H", "2i", 0.2945, 0.6513, 0.1658], ["H", "2i", 0.3265, 0.0411, 0.0848], ["H", "2i", 0.2941, 0.0519, 0.8646], ["H", "2i", 0.3226, 0.7096, 0.9039], ["H", "2i", 0.3499, 0.5096, 0.6957], ["H", "2i", 0.4707, 0.132, 0.5147], ["H", "2i", 0.446, -0.018, 0.6714], ["H", "2i", 0.4957, 0.3924, 0.4358], ["O", "2i", 0.1218, 0.4394, 0.866], ["O", "2i", 0.3168, 0.3517, 0.5928], ["O", "2i", 0.327, 0.8372, 0.9907], ["O", "2i", 0.4932, 0.2243, 0.3256], ["N", "2i", 0.0628, 0.452, 0.3183], ["N", "2i", 0.1804, 0.3575, 0.1447], ["N", "2i", 0.2178, 0.8518, 0.2002], ["N", "2i", 0.2708, 0.1664, 0.8009], ["N", "2i", 0.3227, 0.6459, 0.8524], ["N", "2i", 0.4439, 0.0947, 0.6185], ["N", "2i", 0.4171, 0.5932, 0.6554]], "relaxed_in": "r²SCAN+rVV10", "before_relaxation": {"source": "a measured one from the Crystallography Open Database", "space_group": "P-1", "cell": {"a": 7.525, "b": 9.866, "c": 10.821, "alpha": 65.61, "beta": 79.43, "gamma": 70.76}, "sites": [["C", "2i", 0.0266, 0.4657, 0.2004], ["C", "2i", 0.1756, 0.7801, 0.3426], ["C", "2i", 0.1913, 0.0274, 0.1534], ["C", "2i", 0.2682, 0.7928, 0.1132], ["C", "2i", 0.3217, 0.2174, 0.6571], ["C", "2i", 0.4304, 0.6789, 0.7249], ["H", "2i", 0.045, 0.4918, 0.6397], ["H", "2i", 0.0484, 0.8217, 0.3689], ["H", "2i", 0.0751, 0.0767, 0.1163], ["H", "2i", 0.144, 0.3917, 0.367], ["H", "2i", 0.151, 0.3977, 0.0571], ["H", "2i", 0.1989, 0.6705, 0.3617], ["H", "2i", 0.2014, 0.0559, 0.2241], ["H", "2i", 0.24, 0.248, 0.8206], ["H", "2i", 0.255, 0.7932, 0.3944], ["H", "2i", 0.258, 0.603, 0.8617], ["H", "2i", 0.263, 0.326, 0.1848], ["H", "2i", 0.2785, 0.6845, 0.1534], ["H", "2i", 0.28, 0.0627, 0.0811], ["H", "2i", 0.292, 0.082, 0.8414], ["H", "2i", 0.316, 0.724, 0.8807], ["H", "2i", 0.366, 0.5282, 0.6838], ["H", "2i", 0.411, 0.1357, 0.5179], ["H", "2i", 0.414, 0.01, 0.6577], ["H", "2i", 0.487, 0.3994, 0.4182], ["O", "2i", 0.121, 0.4458, 0.8605], ["O", "2i", 0.2938, 0.358, 0.5799], ["O", "2i", 0.301, 0.8554, 0.9901], ["O", "2i", 0.4716, 0.2279, 0.3166], ["N", "2i", 0.0463, 0.4523, 0.3256], ["N", "2i", 0.1658, 0.3834, 0.1421], ["N", "2i", 0.213, 0.8627, 0.1994], ["N", "2i", 0.2824, 0.1749, 0.7909], ["N", "2i", 0.319, 0.6654, 0.8377], ["N", "2i", 0.3903, 0.106, 0.6073], ["N", "2i", 0.4376, 0.5891, 0.6585]]}}, "values": {"formation_energy_eV_per_atom": -0.487, "energy_above_hull_meV_per_atom": 56, "cohesive_energy_eV_per_atom": 4.25, "band_gap_eV": 5.16, "gap_is_direct": false, "least_direct_gap_eV": 5.22, "density_g_per_cm3": 1.32, "volume_Å3_per_atom": 8.83, "magnetic_order": "none", "covalent_groups_of_non_metals_per_formula_unit": {"CH4N2O": 3, "C3H7NO": 1}, "dimensions_of_bonding": 0, "is_polar": false, "nearest_neighbours_Å": {"H–N": 1.01, "C–H": 1.09, "C–O": 1.24, "C–N": 1.33}, "neighbours": {"C1, C5 and C6": "1 O at 1.26 to 1.27 Å and 2 N at 1.34 to 1.35 Å", "C2 and C3": "3 H at 1.09 Å and 1 N at 1.45 Å", "C4": "1 H at 1.10 Å, 1 O at 1.24 Å and 1 N at 1.33 Å (O–C–N 124°)", "H1, H5, H8, H10, H11, H14, H15, H17, H18 and H19": "1 N at 1.01 to 1.02 Å, facing 1 O at 1.85 to 1.97 Å (N–H···O 149 to 177°)", "H2, H3, H6, H7, H9, H12 and H13": "1 C at 1.09 to 1.10 Å", "H4 and H16": "1 N at 1.01 Å, facing 1 O at 2.15 to 2.21 Å (N–H···O 138°)", "O1, O2, O3 and O4": "1 C at 1.24 to 1.27 Å", "N1, N2, N4, N5, N6 and N7": "2 H at 1.01 to 1.02 Å (118 to 122° apart) and 1 C at 1.34 to 1.35 Å", "N3": "3 C (1 at 1.33 and 2 at 1.45 Å)"}, "lowest_mixture_of_other_formulas": [{"formula": "NH4CH2O2N", "space_group": "Ibam", "share_of_atoms": 0.611, "formation_energy_eV_per_atom": -0.731, "structure_is_from": "the Materials Project"}, {"formula": "NH3", "space_group": "P2_13", "share_of_atoms": 0.222, "formation_energy_eV_per_atom": -0.365, "structure_is_from": "the Materials Project"}, {"formula": "C", "share_of_atoms": 0.097}, {"formula": "C3H6N6", "space_group": "P2_1/c", "share_of_atoms": 0.069, "formation_energy_eV_per_atom": -0.23}], "energy_above_that_mixture_meV_per_atom": 56}, "measured": ["Measured at 150 K: a = 7.525 Å, b = 9.866 Å, c = 10.821 Å, α = 65.61°, β = 79.43° and γ = 70.76° (Fernandes et al., Acta Crystallographica E, 2007; COD 2216716). The relaxed volume is 7.8% smaller. In the measured cell, the relaxed fractional coordinates put the farthest atom 0.44 Å from its measured place.", "Measured: volume 9.58 Å³/atom (150 K, diffraction)."], "notes_on_the_results": {"notes": ["DFT reaches this structure both by itself and after a learned potential has taken the relaxation's first steps. No distortion of lower symmetry was looked for, except any that an order of spins or orbitals brings, so the crystal may be unstable against one.", "Its volume ends 8% smaller than in the measured structure from which it began. The calculation leaves out thermal and zero-point expansion.", "The strongest bonds, judged by their lengths, form separate C₃H₇ON and CH₄ON₂ groups, and the shortest contact between those is H–O at 1.85 Å. That joins two of one kind of part, and not parts of different kinds. Between atoms other than H it is O–N at 2.83 Å.", "No moments survive from a start with parallel spins.", "The band gap is indirect, from the zone-boundary point k = (0, 0, 0.5) to the zone-boundary point k = (0.5, 0.5, 0). The least direct gap lies at the zone-boundary point k = (0, 0.5, 0). Here k is in the reciprocal axes of the conventional cell."]}, "run_times": {"relaxation_and_ground_state": ["The learned potential PET-MAD, first guess at the structure, which DFT may not use (72 atoms): 51 s on 4 vCPUs (Intel Xeon).", "r²SCAN+rVV10 single point, 2 runs (72 atoms, 18 k-points, spin-polarised): 30 to 35 s each on 16 vCPUs (Intel Xeon).", "r²SCAN+rVV10 relaxation, 5 runs (72 atoms): from 15 s (12 k-points, 2 steps) to 69 s (18 k-points, 18 steps) on 16 vCPUs (Intel Xeon), summing to 2.9 min.", "r²SCAN+rVV10 single point with band energies, 2 runs (72 atoms, 18 k-points): 27 s (bands at 31 k-points) and 39 s (bands at 84 k-points) on 16 vCPUs (Intel Xeon).", "Together these used 84 vCPU-minutes."]}}